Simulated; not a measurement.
{"formula": "Ca3Pd2Si2", "space_group": "Pbcm", "property": "relaxed structure and formation energy", "method": {"name": "r²SCAN", "program": "dft", "known_error": "On alloys and other crystals with few anions or none in our tests, it missed measured formation enthalpies by 0.05 eV per atom and volumes by 1.5% on average. Its competing phases and elements may have used any of our builds. Put on one zero, their energies agreed within 0.13 meV per atom in nine of ten, but about one magnetic run in fifty ended in another state."}, "notes": ["A learned potential took the relaxation's first steps, and DFT finished it. No distortion of lower symmetry was looked for, except any that an order of spins or orbitals brings, so the crystal may be unstable against one.", "The hull is built from a list of measured and predicted phases of these elements, in the same method. Most of those were relaxed by a learned potential and then loosely by DFT, which in a few left the potential's cell as it was.", "In our tests the cohesive energies of 22 transition metals missed by 0.4 eV per atom on average, and a compound carries its elements' errors in proportion.", "The states at the Fermi level are averaged over about 0.1 eV.", "A label such as Ca1 counts that element's sites, in the structure's order.", "The formation energy is relative to fcc Ca, fcc Pd (ferromagnetic in r²SCAN, unlike the real metal; the moments lower that metal by about 10 meV per Pd atom) and diamond Si.", "Our list of phases has no other structure of this formula, so none was compared."], "structure": {"cell": {"a": 5.632, "b": 8.066, "c": 13.287}, "sites": [["Ca", "4d", 0.1494, 0.2412, 0.25], ["Ca", "8e", 0.3679, 0.6156, 0.6055], ["Pd", "8e", 0.1255, 0.5259, 0.088], ["Si", "4c", 0.1076, 0.25, 0], ["Si", "4d", 0.334, 0.5908, 0.25]], "relaxed_in": "r²SCAN", "before_relaxation": {"source": "a calculated one from the Alexandria database", "space_group": "Pbcm", "cell": {"a": 5.668, "b": 8.082, "c": 13.349}, "sites": [["Ca", "4d", 0.1488, 0.2401, 0.25], ["Ca", "8e", 0.3679, 0.6158, 0.6058], ["Pd", "8e", 0.1262, 0.5266, 0.0887], ["Si", "4c", 0.1113, 0.25, 0], ["Si", "4d", 0.335, 0.5904, 0.25]]}}, "values": {"formation_energy_eV_per_atom": -0.791, "energy_above_hull_meV_per_atom": 0, "cohesive_energy_eV_per_atom": 4.19, "band_gap_eV": 0.0, "states_at_fermi_level_per_eV_per_atom": 0.3, "unenhanced_sommerfeld_coefficient_mJ_per_K2_per_mol_of_atoms": 0.72, "density_g_per_cm3": 4.28, "volume_Å3_per_atom": 21.56, "magnetic_order": "none", "dimensions_of_bonding": 3, "is_polar": false, "nearest_neighbours_Å": {"Pd–Si": 2.51, "Ca–Si": 2.98, "Ca–Pd": 3.0}, "neighbours": {"Ca1": "5 Si at 2.98 to 3.33 Å, 4 Pd (2 at 3.15 and 2 at 3.17 Å) and 6 Ca (2 at 3.52, 2 at 3.67 and 2 at 3.68 Å)", "Ca2": "4 Pd at 3.00 to 3.21 Å, 5 Si at 3.05 to 3.58 Å and 6 Ca at 3.52 to 3.84 Å", "Pd": "3 Si (1 at 2.51 and 2 at 2.52 Å), 1 Pd at 2.77 Å and 6 Ca at 3.00 to 3.21 Å", "Si1": "4 Pd at 2.52 Å and 8 Ca at 3.21 to 3.58 Å [distorted icosahedron]", "Si2": "2 Pd at 2.51 Å (118° apart) and 7 Ca at 2.98 to 3.15 Å"}, "lowest_mixture_of_other_formulas": [{"formula": "Ca4Pd4Si3", "space_group": "C2/c", "share_of_atoms": 0.786, "formation_energy_eV_per_atom": -0.845, "structure_is_from": "the Materials Project"}, {"formula": "Ca2Si", "space_group": "Pnma", "share_of_atoms": 0.214, "formation_energy_eV_per_atom": -0.544, "structure_is_from": "the Materials Project"}], "energy_above_that_mixture_meV_per_atom": -10}, "notes_on_the_results": {"notes": ["The relaxed crystal is itself among the listed phases, one from Alexandria.", "No moments survive from a start with parallel spins."]}, "run_times": {"relaxation_and_ground_state": ["The learned potential PET-MAD, first guess at the structure, which DFT may not use (28 atoms): 12 s on 4 vCPUs (AMD EPYC).", "r²SCAN single point (28 atoms, 16 k-points, spin-polarised): 69 s on 4 vCPUs (Intel Xeon).", "r²SCAN single point, 3 runs (28 atoms): from 13 s (60 k-points, spin-polarised, light settings) to 16 s (60 k-points, light settings) on 16 vCPUs, summing to 43 s.", "r²SCAN relaxation (28 atoms, 105 k-points, 5 steps): 27 s on 16 vCPUs (Intel Xeon).", "r²SCAN single point with band energies (28 atoms, 105 k-points, bands at 102 k-points): 39 s on 16 vCPUs (AMD EPYC).", "Together these used 34 vCPU-minutes."]}}